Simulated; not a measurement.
{"formula": "Zr6CoAu2", "space_group": "P-62m", "property": "Bader charges", "method": {"name": "r²SCAN, with Bader's analysis of the density", "program": "our DFT code", "known_error": "In our tests on over 100 crystals, our DFT code's and VASP's mean charges of an element differed by 0.01 e in the median, and by about 0.3 e at most, in perchlorates, where our DFT code's match a calculation with all the electrons."}, "notes": ["Sites are numbered by element in the order of the structure's list, and are given only where an element's atoms differ by 0.05 e or more.", "A Bader charge is not an oxidation state: in a salt it's usually smaller, and in an alloy it also counts how the atoms share the space.", "Our own script averages the atoms' charges, and gives any maximum of the density on a bond between two like atoms of a non-metal or metalloid to those atoms.", "Electrons between the atoms, as in an electride, count as an atom's unless the density has a maximum there.", "The values leave out spin–orbit coupling.", "The remaining notes are on the crystal's structure and ground state.", "r²SCAN puts the magnetic metals Cr, Fe and Co too low in energy beside many of their compounds, so one that has been made can seem unstable, most of all where that element is among its competing phases."], "values": {"mean_charges_e": {"Zr": 1.04, "Co": -2.08, "Au": -2.07}, "charges_of_unlike_sites_e": {"Zr1": 1.13, "Zr2": 0.95}, "mean_basin_volumes_Å3": {"Zr": 17.5, "Co": 20.4, "Au": 28.3}}, "structure": {"cell": {"a": 7.88, "c": 3.382}, "sites": [["Zr", "3f", 0.4015, 0, 0], ["Zr", "3g", 0.7599, 0, 0.5], ["Co", "1a", 0, 0, 0], ["Au", "2d", "1/3", "2/3", 0.5]], "relaxed_in": "r²SCAN", "starting_structure": "a calculated one from the Alexandria database"}, "ground_state": {"method": "r²SCAN", "program": "our DFT code", "energy_above_hull_meV_per_atom": 49, "magnetic_order": "none"}, "run_times": {"this_property": ["Our DFT code, r²SCAN single point with Bader charges (9 atoms, 735 k-points): 35 s on 4 vCPUs (AMD EPYC)."]}}